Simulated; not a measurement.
{"formula": "MgGaRhO4", "space_group": "Imma", "property": "effective masses", "method": {"name": "r²SCAN without spin–orbit coupling or phonons, as the bare bands' conductivity masses, averaged over each edge's carriers at 300 K", "program": "The DFT code and BoltzTraP2 26.3.1", "known_error": "We have no test on the edges of a gap that may lie between d levels, whose masses depend strongly on the functional."}, "notes": ["A carrier's mass is the harmonic mean over directions.", "The distance to the next band is the least at one k-point, among the states within 0.1 eV of the edge.", "Coordinates of k are in the reciprocal axes of the conventional cell."], "caution": "Some of these results are doubtful; see the notes after them.", "structure": {"cell": {"a": 5.859, "b": 5.975, "c": 8.351}, "sites": [["Mg", "4c", 0.25, 0.25, 0.25], ["Ga", "4e", 0, 0.25, 0.637], ["Rh", "4a", 0, 0, 0], ["O", "8h", 0, 0.0114, 0.2457], ["O", "8i", 0.2409, 0.25, 0.0006]], "relaxed_in": "r²SCAN", "starting_structure": "a calculated one from the Alexandria database"}, "values": {"electron_mass_mₑ": 0.56, "electron_masses_by_direction_mₑ": {"along a": 0.52, "along c": 0.55, "along b": 0.61}, "electron_density_of_states_mass_mₑ": 0.55, "effective_density_of_conduction_states_at_300_K_per_cm3": 1e+19, "conduction_bottom_at": "zone-boundary point k = (0, 0, 1)", "distance_to_the_next_conduction_band_eV": 0.73, "hole_mass_mₑ": 1.9, "hole_masses_by_direction_mₑ": {"along c": 1.7, "along a": 2.1, "along b": 2.2}, "hole_density_of_states_mass_mₑ": 1.9, "effective_density_of_valence_states_at_300_K_per_cm3": 6.5e+19, "valence_top_at": "zone-boundary point k = (0, 0, 1)", "distance_to_the_next_valence_band_eV": 0.36}, "ground_state": {"method": "r²SCAN", "program": "dft", "energy_above_hull_meV_per_atom": 0, "magnetic_order": "none"}, "notes_on_the_results": {"notes": ["The gap of these bands, 1.06 eV, is well under HSE06's with spin–orbit coupling, 2.59, but HSE06 can overstate the gaps of such compounds, so either may be the nearer.", "The remaining notes are on the crystal's structure and ground state.", "In our tests on compounds of Rh, Ir, Pd, Pt or Au with oxygen or a halogen, so narrow a gap in r²SCAN was typically 45 to 65% narrower than HSE06's, which may itself be too wide."]}, "run_times": {"this_property": ["r²SCAN single point with band energies, 2 runs (14 atoms, 4×4×4 k-mesh): 14 s (bands at 64 k-points) and 15 s (bands at 98 k-points) on 4 vCPUs (AMD EPYC).", "r²SCAN single point with band energies, 3 runs (14 atoms, 4×4×4 k-mesh): from 8 s (bands at 320 k-points) to 11 s (bands at 168 k-points) on 16 vCPUs (AMD EPYC), summing to 28 s.", "BoltzTraP2, band interpolation and Boltzmann transport (14 atoms, 4 bands, 306 irreducible k-points): 7 s on 4 vCPUs (AMD EPYC).", "Together these used 9.9 vCPU-minutes."]}}